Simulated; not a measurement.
{"formula": "Ag3CuS2", "space_group": "I4_1/amd", "property": "relaxed structure and ground state", "method": {"name": "vdW-DF2", "program": "VASP 6.6.1", "in_general": "The crystal is relaxed with density functional theory in VASP, a plane-wave PAW code, using vdW-DF2, a nonlocal van der Waals functional, with spin. DFT starts from a learned potential's guess (PET-MAD or PET-OMat) where that lies near the starting structure, and from the starting structure too where the guess goes far. A few collinear magnetic orders are tried wherever a moment survives, and the relaxation keeps the starting symmetry unless such an order lowers it. All this is at 0 K, for perfectly ordered crystals, without zero-point energy, spin–orbit coupling or a Hubbard U. VASP gives the energies, forces and stresses, and our own optimiser moves the atoms and the cell, with the stress corrected for the finite cutoff."}, "structure": {"origin_choice": 2, "cell": {"a": 9.834, "c": 11.459}, "sites": [["Ag", "8c", 0, 0, 0], ["Ag", "16g", 0.3031, 0.5531, 0.875], ["Cu", "8e", 0, 0.25, 0.2117], ["S", "16h", 0, 0.0262, 0.2179]], "relaxed_in": "vdW-DF2", "starting_structure": "a measured one from the Crystallography Open Database", "before_relaxation": {"space_group": "I4_1/amd", "origin_choice": 2, "cell": {"a": 8.671, "c": 11.757}, "sites": [["Ag", "8c", 0, 0, 0], ["Ag", "16g", 0.3119, 0.5619, 0.875], ["Cu", "8e", 0, 0.25, 0.2153], ["S", "16h", 0, 0.001, 0.2125]]}}, "values": {"volume_Å3_per_atom": 23.09, "density_g_per_cm3": 5.41, "formation_energy_eV_per_atom": -0.144, "band_gap_eV": 0.24, "least_direct_gap_eV": 0.24, "magnetic_order": "none"}, "measured": ["Measured at an unlisted temperature: a = 8.671 Å and c = 11.757 Å (Baker et al., Australian Journal of Chemistry, 1992; COD 9012598). The relaxed volume is 25.4% larger. In the measured cell, the relaxed fractional coordinates put every atom within 0.23 Å of its measured place. One Ag atom's 6 nearest S in the measured crystal lie at a mean of 2.90 Å, and in the relaxed one the same atoms lie at a mean of 3.29 Å. One Ag atom's 2 nearest Cu in the measured crystal lie at a mean of 2.97 Å, and in the relaxed one the same atoms lie at a mean of 3.32 Å. Either the calculation or the measurement may be at fault, since published coordinates are often much less sure than the cell."], "notes_on_the_results": {"notes": ["Relaxed Ag₃CuS₂: space group I4_1/amd, 24 atoms in the primitive cell, 23.09 Å³ per atom, 5.41 g/cm³", "Neighbours: Ag1 has 2 S at 2.51 Å (180° apart) and 4 Ag at 3.35 Å. Ag2 has 4 S (2 at 2.66 and 2 at 3.18 Å, the nearest two 127° apart), 4 Ag (2 at 3.05 and 2 at 3.35 Å) and 2 Cu at 3.32 Å. Cu has 2 S at 2.20 Å (176° apart) and 4 Ag at 3.32 Å. S has 1 Cu at 2.20 Å and 5 Ag (1 at 2.51, 2 at 2.66 and 2 at 3.18 Å). The shortest Cu–Cu distance is 3.74 Å.", "Formation energy: −0.144 eV per atom, from fcc Ag (space group Fm-3m), fcc Cu (space group Fm-3m) and orthorhombic S₈ (space group Fddd).", "Magnetism: no moments survive from a start with parallel spins.", "Band gap (vdW-DF2): 0.24 eV, direct, at Γ."]}, "run_times": {"this_calculation": ["VASP, vdW-DF2 single point, 3 runs (24 atoms): from 1.9 min (16 k-points, spin-polarised, light settings) to 3.9 min (45 k-points) on 32 vCPUs, summing to 9.4 min.", "The learned potential PET-OMat, finite-difference Hessian to precondition DFT's relaxation, 2 runs (24 atoms): 11 to 13 s each on 4 vCPUs (AMD EPYC).", "VASP, vdW-DF2 relaxation, 2 runs (24 atoms): 7.7 min (16 k-points, 3 steps) and 12 min (3×3×3 k-mesh, 9 steps) on 32 vCPUs (AMD EPYC).", "VASP, vdW-DF2 single point with band energies (24 atoms, 45 k-points, bands at 40 k-points): 9.4 min on 32 vCPUs (AMD EPYC).", "Together these used 21 vCPU-hours."]}}